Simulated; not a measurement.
{"material": "amorphous Ti₀.₇Si₀.₃O₂ on GaN", "family": "amorphous insulators on GaN and silicon carbide", "design": {"channel": "GaN", "host": "Ti", "guest": "Si", "share": 0.3, "nitrogen": 0}, "what": "one cell of amorphous Ti₀.₇Si₀.₃O₂", "formula": "Ti25O72Si11", "method": "Quenched from the melt with the learned potential PET-MAD, which also gave the vibrations, and relaxed with its cell in r²SCAN (our DFT code). The gap with vibrations is from one snapshot, so its difference from the gap at rest is noisy. A gap is at Γ. It passes over one filled level for every 20 anions, and up to as many empty ones that are spread over fewer than ten atoms. The number of empty levels that are passed over is 1 in r²SCAN, 1 in HSE06, and in dielectric-dependent PBE0 1 at rest and 3 in the snapshot. So those four gaps may not all end on the same level. With 1 empty level passed over in each, and the same filled ones, the gaps would be 3.80, 5.03, 6.45 and 6.22 eV. Our DFT code is version 0.2.0, and VASP is version 6.6.1, in our patched build r10. PET-MAD gives forces in two ways, as the gradient of its energy and by a quicker direct prediction, which needn't agree with it. This cell was quenched with the gradient, and the glasses in the method's own check against measurements with the direct forces. The optical permittivity is from r²SCAN in VASP.", "check_against_measurements": {"summary": "Barriers for holes were compared with 18 photoemission values from three groups, mostly of simple oxides on GaN. A change of insulator within one group's values was 0.63 eV off, against 1.03 eV for predicting no change, but among the metal oxides alone it was hardly better than predicting no change. Barriers for electrons failed the same check (1.6 eV off, no better than no change), and oxynitrides, the interface's own dipole and the other properties are unchecked.", "properties": {"barrier for holes": {"bar": "missed, with an error in a change of 0.63 eV, where 0.5 was allowed and predicting no change gives 1.03", "least_change_taken_as_resolved": "0.65 eV"}}, "failed": {"barrier for electrons": "an error in a change of 1.63 eV, against a bar of 0.50 and 1.60 for predicting no change"}}, "known_limit": "Against 12 measured cases on GaN and SiC, ten of this method's conduction edges were within about 0.8 eV, as often high as low. MgO's was about 3 eV too low, and that of an oxide of Al and Ti 1.5 eV too high. So a change in the barrier for electrons between insulators was no better than predicting none.", "caveats": ["By our own rule, a cell is partly crystallised if its cations' strongest Bragg peak is over half a perfect crystal's. Glassy ones have 0.15 to 0.4 of it, and some lie between.", "The hybrid's gaps of these glasses can miss those of real films by about 2 eV either way. Silica's is 9.9 eV against a measured 8.9 (Afanas'ev and Stesmans, 2000), and MgO's barriers on GaN are 2.3 eV for holes and 0.1 for electrons, against a measured 1.2 and 2.8 (Supardan and colleagues, 2019)."], "quench_ps": 14.1, "partly_crystallised": false, "density_g_cm3": 2.489, "optical_permittivity_zz": 3.19, "gap_ev": {"r2scan": 3.799, "hse06": 5.033, "dielectric_dependent_pbe0": 6.446, "dielectric_dependent_pbe0_with_vibrations": 6.31}, "cations": {"Si": {"anions_around": 4.0, "median_bond_angstrom": 1.621}, "Ti": {"anions_around": 4.52, "median_bond_angstrom": 1.827}}, "largest_force_left_ev_angstrom": 0.018, "structure_from_learned_potential": {"lattice_angstrom": [[12.202, 0.0, 0.0], [0.0, 12.202, 0.0], [0.0, 0.0, 12.202]], "sites_fractional": [["O", 0.9801, 0.5032, 0.9634], ["O", 0.2207, 0.4091, 0.392], ["O", 0.2999, 0.6138, 0.4925], ["O", 0.7268, 0.7707, 0.5923], ["O", 0.4084, 0.9242, 0.2418], ["O", 0.559, 0.1695, 0.6839], ["Ti", 0.932, 0.2946, 0.0973], ["Ti", 0.9479, 0.9077, 0.9051], ["Ti", 0.3889, 0.6645, 0.7763], ["O", 0.3181, 0.307, 0.1651], ["Ti", 0.5086, 0.4784, 0.9395], ["O", 0.7934, 0.3297, 0.1288], ["O", 0.9791, 0.184, 0.1803], ["Ti", 0.5349, 0.3087, 0.6379], ["Ti", 0.6429, 0.0925, 0.7748], ["O", 0.639, 0.3908, 0.9228], ["Si", 0.3087, 0.1769, 0.1362], ["O", 0.2577, 0.8482, 0.5763], ["O", 0.9443, 0.8206, 0.0261], ["O", 0.9898, 0.5629, 0.7625], ["Si", 0.8872, 0.1707, 0.858], ["Si", 0.4859, 0.9952, 0.1619], ["Ti", 0.4474, 0.9168, 0.913], ["O", 0.8756, 0.0451, 0.8998], ["O", 0.9561, 0.1771, 0.7443], ["O", 0.1034, 0.6093, 0.1106], ["Ti", 0.1141, 0.8809, 0.6055], ["O", 0.1471, 0.1296, 0.8238], ["O", 0.4988, 0.9249, 0.05], ["O", 0.4422, 0.7144, 0.6456], ["Si", 0.789, 0.5997, 0.3281], ["O", 0.4045, 0.5386, 0.0431], ["O", 0.121, 0.6165, 0.3482], ["O", 0.696, 0.6702, 0.395], ["Ti", 0.8444, 0.7829, 0.1336], ["O", 0.1879, 0.4398, 0.0071], ["Si", 0.7182, 0.3564, 0.8249], ["O", 0.592, 0.6083, 0.9774], ["O", 0.3145, 0.9775, 0.9174], ["Si", 0.9046, 0.5264, 0.8575], ["O", 0.9357, 0.2472, 0.9538], ["O", 0.619, 0.2769, 0.2872], ["O", 0.8721, 0.84, 0.7942], ["Ti", 0.184, 0.5313, 0.4719], ["Ti", 0.743, 0.8433, 0.7219], ["Si", 0.0811, 0.1392, 0.7082], ["Si", 0.3892, 0.796, 0.2692], ["O", 0.2554, 0.1825, 0.0117], ["O", 0.8141, 0.6181, 0.8867], ["O", 0.5457, 0.0158, 0.8484], ["Ti", 0.4742, 0.5685, 0.1635], ["O", 0.7546, 0.2162, 0.8302], ["Ti", 0.1051, 0.6247, 0.6928], ["Ti", 0.335, 0.3701, 0.3027], ["O", 0.46, 0.5368, 0.8129], ["O", 0.7272, 0.7855, 0.0462], ["O", 0.2443, 0.6351, 0.7546], ["O", 0.3873, 0.3344, 0.6398], ["O", 0.2222, 0.1248, 0.2216], ["O", 0.4702, 0.714, 0.2041], ["O", 0.6484, 0.8812, 0.4208], ["O", 0.4177, 0.3508, 0.9431], ["Ti", 0.9078, 0.9312, 0.3421], ["Si", 0.0765, 0.4922, 0.0541], ["O", 0.4016, 0.4963, 0.2759], ["O", 0.6049, 0.0147, 0.2173], ["O", 0.2324, 0.3438, 0.8138], ["O", 0.0448, 0.8454, 0.4814], ["O", 0.898, 0.5993, 0.4044], ["O", 0.0084, 0.7724, 0.2722], ["O", 0.0237, 0.4043, 0.1394], ["Si", 0.5474, 0.242, 0.3925], ["Ti", 0.0831, 0.0791, 0.193], ["O", 0.0792, 0.0228, 0.6446], ["O", 0.6488, 0.7843, 0.8173], ["O", 0.0351, 0.996, 0.3036], ["O", 0.2619, 0.7668, 0.2372], ["O", 0.8167, 0.6537, 0.2098], ["O", 0.1755, 0.4701, 0.6162], ["O", 0.7494, 0.4745, 0.3169], ["Ti", 0.2391, 0.3432, 0.6693], ["O", 0.07, 0.6267, 0.5397], ["O", 0.7154, 0.9904, 0.7006], ["Ti", 0.1772, 0.0322, 0.9301], ["O", 0.8552, 0.8087, 0.4274], ["Ti", 0.6946, 0.6959, 0.9324], ["O", 0.4161, 0.7783, 0.8688], ["O", 0.5755, 0.1147, 0.4203], ["O", 0.0973, 0.0191, 0.0593], ["O", 0.6484, 0.3724, 0.7134], ["O", 0.8299, 0.9023, 0.2195], ["Ti", 0.6633, 0.0138, 0.3551], ["Ti", 0.1304, 0.6986, 0.2256], ["Ti", 0.276, 0.3313, 0.9556], ["Ti", 0.688, 0.3868, 0.2161], ["O", 0.0881, 0.9263, 0.8677], ["Si", 0.7271, 0.7815, 0.4606], ["O", 0.076, 0.7698, 0.6973], ["O", 0.145, 0.2307, 0.6357], ["O", 0.58, 0.315, 0.4989], ["O", 0.8099, 0.037, 0.3819], ["O", 0.8367, 0.416, 0.8215], ["O", 0.5914, 0.4736, 0.149], ["Ti", 1.0, 0.7053, 0.4213], ["O", 0.4124, 0.7873, 0.4001], ["Ti", 0.3562, 0.7474, 0.5295], ["O", 0.4239, 0.1113, 0.138], ["O", 0.4187, 0.267, 0.3696]]}, "structure_after_r2scan": {"lattice_angstrom": [[11.794, 0.316, -0.053], [0.316, 12.151, -0.084], [-0.053, -0.084, 12.382]], "sites_fractional": [["O", 0.9641, 0.5196, 0.9681], ["O", 0.219, 0.3953, 0.4039], ["O", 0.3077, 0.6071, 0.4909], ["O", 0.7317, 0.7737, 0.6154], ["O", 0.4056, 0.9177, 0.2291], ["O", 0.5664, 0.1727, 0.6755], ["Ti", 0.9364, 0.3003, 0.0932], ["Ti", 0.96, 0.9184, 0.932], ["Ti", 0.3891, 0.669, 0.7721], ["O", 0.3088, 0.2972, 0.1717], ["Ti", 0.5048, 0.4879, 0.9509], ["O", 0.7923, 0.3449, 0.1167], ["O", 0.9729, 0.1888, 0.1812], ["Ti", 0.5441, 0.3101, 0.6226], ["Ti", 0.6472, 0.1027, 0.7781], ["O", 0.6394, 0.403, 0.9176], ["Si", 0.3074, 0.1706, 0.1282], ["O", 0.255, 0.8379, 0.582], ["O", 0.9483, 0.84, 0.056], ["O", 0.9889, 0.5699, 0.7662], ["Si", 0.893, 0.1781, 0.8587], ["Si", 0.4928, 0.9845, 0.1578], ["Ti", 0.4703, 0.9143, 0.9079], ["O", 0.8792, 0.0558, 0.9032], ["O", 0.9599, 0.1818, 0.7451], ["O", 0.1053, 0.6098, 0.1082], ["Ti", 0.106, 0.879, 0.594], ["O", 0.1627, 0.1166, 0.8071], ["O", 0.5154, 0.9139, 0.0457], ["O", 0.4515, 0.7064, 0.6429], ["Si", 0.771, 0.5995, 0.3341], ["O", 0.3854, 0.5586, 0.0467], ["O", 0.1256, 0.6083, 0.3448], ["O", 0.6901, 0.665, 0.4236], ["Ti", 0.8429, 0.7906, 0.1576], ["O", 0.1804, 0.4403, 0.9867], ["Si", 0.7177, 0.3667, 0.8185], ["O", 0.5844, 0.6213, 0.9868], ["O", 0.3293, 0.9771, 0.9247], ["Si", 0.8968, 0.5376, 0.8548], ["O", 0.9464, 0.2556, 0.9509], ["O", 0.6283, 0.2709, 0.2754], ["O", 0.8726, 0.8447, 0.8308], ["Ti", 0.1887, 0.5266, 0.4727], ["Ti", 0.7478, 0.8471, 0.7469], ["Si", 0.0847, 0.1377, 0.6995], ["Si", 0.389, 0.7955, 0.2726], ["O", 0.2549, 0.1837, 0.0047], ["O", 0.797, 0.6322, 0.8726], ["O", 0.5472, 0.0367, 0.8539], ["Ti", 0.4562, 0.5638, 0.1686], ["O", 0.7569, 0.2272, 0.8291], ["Ti", 0.0991, 0.6294, 0.6892], ["Ti", 0.3318, 0.3586, 0.306], ["O", 0.4562, 0.5412, 0.8217], ["O", 0.7313, 0.7912, 0.0586], ["O", 0.2377, 0.6466, 0.7496], ["O", 0.3905, 0.3365, 0.6187], ["O", 0.219, 0.1089, 0.2026], ["O", 0.4762, 0.7045, 0.2183], ["O", 0.6518, 0.8807, 0.4375], ["O", 0.4171, 0.3587, 0.9552], ["Ti", 0.9308, 0.9196, 0.3619], ["Si", 0.0723, 0.4965, 0.0477], ["O", 0.3869, 0.4882, 0.277], ["O", 0.6101, 0.9993, 0.2206], ["O", 0.2459, 0.3337, 0.7992], ["O", 0.0491, 0.8493, 0.4607], ["O", 0.8954, 0.5787, 0.3927], ["O", 0.993, 0.7618, 0.2708], ["O", 0.0298, 0.4079, 0.1336], ["Si", 0.5656, 0.2347, 0.3841], ["Ti", 0.0749, 0.0724, 0.1764], ["O", 0.0737, 0.0231, 0.6327], ["O", 0.6342, 0.818, 0.8421], ["O", 0.0353, 0.9811, 0.2785], ["O", 0.2586, 0.7642, 0.2402], ["O", 0.7935, 0.6642, 0.2243], ["O", 0.1746, 0.4741, 0.6178], ["O", 0.7167, 0.4833, 0.3074], ["Ti", 0.2407, 0.3396, 0.6575], ["O", 0.0653, 0.6246, 0.5345], ["O", 0.7267, 0.9921, 0.7143], ["Ti", 0.1835, 0.0264, 0.92], ["O", 0.8591, 0.7895, 0.4448], ["Ti", 0.6844, 0.7113, 0.9453], ["O", 0.4153, 0.7821, 0.8607], ["O", 0.6034, 0.109, 0.411], ["O", 0.0768, 0.0282, 0.0355], ["O", 0.6466, 0.3801, 0.7071], ["O", 0.8104, 0.8994, 0.2558], ["Ti", 0.6879, 0.9934, 0.3523], ["Ti", 0.1284, 0.6935, 0.2267], ["Ti", 0.2757, 0.3271, 0.943], ["Ti", 0.6776, 0.387, 0.2044], ["O", 0.0992, 0.9133, 0.8692], ["Si", 0.7279, 0.7769, 0.4848], ["O", 0.0531, 0.7751, 0.6803], ["O", 0.1449, 0.228, 0.6268], ["O", 0.5986, 0.3108, 0.4879], ["O", 0.8338, 0.0241, 0.4111], ["O", 0.8374, 0.4254, 0.8155], ["O", 0.568, 0.4584, 0.1257], ["Ti", 0.9888, 0.6879, 0.4175], ["O", 0.4087, 0.7955, 0.4025], ["Ti", 0.3617, 0.7407, 0.5282], ["O", 0.4294, 0.1038, 0.1297], ["O", 0.4295, 0.2576, 0.3664]]}, "run_times": ["r²SCAN and HSE06 on the channel's crystal in our DFT code (4 atoms): 11 s on 16 vCPUs (Intel Xeon).", "melt and quench of the insulator on the channel with PET-MAD, 10 runs (288 atoms): 928 to 2,780 s each on 16 vCPUs (AMD EPYC, Intel Xeon).", "r²SCAN relaxation of the stack in our DFT code, 10 runs (378 atoms): 370 to 605 s each on 16 vCPUs (AMD EPYC, Intel Xeon).", "melt, quench and vibrations of the glass with PET-MAD, on its energy's gradient, 6 runs (108 atoms): 2,874 to 3,163 s each on 4 vCPUs (Intel Xeon).", "r²SCAN relaxation of the glass in our DFT code, 6 runs (108 atoms): 190 to 304 s each on 16 vCPUs (AMD EPYC).", "levels of the glass in our DFT code, once with HSE06 and twice with dielectric-dependent PBE0, 6 runs (108 atoms): 334 to 1,108 s each on 16 vCPUs (AMD EPYC, Intel Xeon)."]}